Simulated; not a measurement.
{"material": "amorphous SiO₂/largely crystalline HfO₂ with an oxide layer of 50% Bi and 50% Sn, at 3.6×10¹⁴ cations/cm²", "family": "thinner and thicker dipole layers between amorphous silica and largely crystalline hafnia", "design": {"dopant": "Bi", "codopant": "Sn", "share": 50, "cations": 4}, "added_cations_1e14_per_cm2": {"Bi": 1.81, "Sn": 1.81}, "method": "Learned potentials made this structure. NEP89 quenched the two films, and PET-MAD relaxed them, and then, with every mass set to 25 u, melted the middle of the stack at 5000 K, held it at 3200 K for 4.5 ps, cooled it to 1400 K in 9 ps and then to 100 K, and relaxed it. r²SCAN at 500 eV (PAW, Γ point, dipole correction) then relaxed it for up to 12 steps, towards 0.12 eV/Å. Atoms tagged 0 stayed where the potentials put them, and those tagged 2 moved as one body. The undoped stacks' and crystalline oxides' values were calculated beforehand in the DFT code, with the same PAW files. A threshold shift is the vacuum step of a blank, which is the same stack with a layer of HfO₂, less this stack's. The blank's layer has as many cations as this one. What HSE06 adds to the blank is taken from a blank with eight. No cell was tested for whether bonds still join the silica to the hafnia.", "check_against_measurements": "At this dose the method failed its check. With La, Al and Y, mean shifts from the blank were 0.165 V off, where predicting no shift gives 0.166, though the three came out in the measured order. From the stack with no layer, which wasn't the check's zero, they were 0.05 V off. The measured values were interpolated or scaled from other doses, and the other elements and quantities are unchecked at this one. No measured shift was compared for Bi. No measured shift was compared for Sn.", "limits": "There is no silicon channel, gate metal or fixed charge, and the layer was put at the interface by hand. The potentials have no explicit long-range electrostatics. PET-MAD's energies favour large dipoles more than r²SCAN's do, so it probably exaggerates differences between layers. The slab's free faces can set its gap. The melt's height is fixed by an assumed volume for each oxide, which the added thickness mostly repeats.", "note": "This is one small glass. Its step scatters from glass to glass by 0.6 to 1.2 V, depending on the layer, so only the mean of many is a prediction. A state's shares are as the DFT code divides it among the atoms, and another division would give other shares.", "zero_of_the_shifts": "The blank only adds HfO₂ to HfO₂, which should shift nothing, yet its vacuum step lies 0.21 ± 0.05 V from that of the stack with no layer, for an unknown cause. So the zero of these shifts is unsure by about that much, and those from the blank were mostly more negative than the measured ones. This layer's mean shift is negative from the blank and positive from the stack with no layer, so the calculation doesn't show which way it moves a threshold.", "threshold_shift_of_all_cells_V": {"mean": -0.192, "standard_error": 0.061, "cells": 123, "mean_from_the_stack_with_no_layer": 0.01}, "r2SCAN": {"vacuum_step_hafnia_less_silica_eV": -0.721, "slab_gap_eV": 1.823, "highest_filled_state_shares": {"O": 0.96, "Si": 0.0, "Hf": 0.04, "Sn": 0.0, "Bi": 0.0}, "lowest_empty_state_shares": {"O": 0.54, "Si": 0.03, "Hf": 0.03, "Sn": 0.4, "Bi": 0.0}, "threshold_shift_V": -0.502, "largest_force_left_eV_per_angstrom": 0.2, "dopants": {"Bi": {"effective_coordination_number": 4.81, "oxygen_bond_angstrom": 2.33, "share_of_its_oxygens_on_Si": 0.31, "share_of_its_oxygens_on_Hf": 0.92}, "Sn": {"effective_coordination_number": 5.02, "oxygen_bond_angstrom": 2.041, "share_of_its_oxygens_on_Si": 0.44, "share_of_its_oxygens_on_Hf": 0.78}}, "Si_O_Si_bridges": 42, "oxygens_on_one_Si": 13, "O_O_bonds": 0}, "structure_from_the_learned_potentials": {"cell_angstrom": [10.5, 10.5, 28.0], "elements": "O O Si O Si O Si O O O O Si O Si O O Si O O O O O O Si O O O O Si O O O Si Si Si O O Si O O Si O Si O O Si Si O O Si O Si Si O Si Si O O O O O O O O O O O Si O O Si Si Hf O O Hf O Hf Hf O O O O O O Hf O Hf O O O O O Hf Hf O Hf Hf O O Hf Hf O O Hf Hf Hf O O Hf O Hf O O O O O O Hf Hf O O O Hf O Hf O O O O O O O O O O O O Hf O O O Hf Hf O Sn O Bi Sn O O O O Bi O", "tags": "11100011000100101010111111001111011110100100110001010000101110011011010122222211221222221121222212211121121121211122221212121121112111112112112111111111111", "positions_angstrom": [[5.272, 1.778, 12.417], [3.039, 5.825, 9.696], [8.907, 5.169, 12.321], [10.055, 2.446, 8.96], [4.059, 4.326, 6.01], [10.076, 6.903, 7.802], [2.381, 6.826, 10.754], [0.524, 0.118, 11.871], [9.13, 8.247, 5.923], [6.52, 6.773, 7.765], [8.006, 0.011, 5.855], [5.11, 8.311, 11.271], [5.602, 4.932, 5.944], [1.937, 6.441, 5.702], [1.29, 7.562, 9.771], [5.473, 0.71, 6.592], [4.38, 7.355, 15.409], [7.048, 4.171, 7.997], [6.476, 7.685, 11.952], [9.766, 10.467, 7.708], [8.907, 0.63, 13.364], [5.445, 8.216, 9.69], [3.6, 0.781, 10.485], [3.776, 1.814, 9.283], [5.374, 2.125, 9.046], [8.976, 6.796, 12.226], [3.003, 5.303, 5.164], [2.064, 6.485, 7.327], [9.395, 0.394, 11.754], [5.806, 1.382, 16.793], [9.538, 2.198, 11.743], [4.349, 4.409, 12.007], [3.913, 1.186, 6.436], [8.03, 7.88, 11.456], [6.368, 3.41, 9.224], [5.071, 9.764, 11.96], [1.794, 6.04, 12.027], [9.46, 9.825, 6.218], [5.292, 4.578, 9.598], [7.665, 1.368, 8.05], [1.809, 9.397, 5.959], [8.031, 7.724, 9.827], [6.841, 5.403, 6.941], [6.835, 9.361, 7.968], [8.726, 9.262, 11.915], [9.266, 3.099, 10.398], [6.793, 7.977, 8.824], [0.389, 10.054, 5.434], [3.007, 0.001, 5.727], [1.396, 0.205, 13.233], [3.948, 2.685, 5.718], [3.739, 4.552, 9.116], [1.074, 7.456, 8.162], [0.328, 6.162, 5.397], [9.141, 1.09, 8.724], [9.542, 6.713, 6.275], [4.769, 4.085, 14.56], [3.537, 4.511, 7.49], [3.029, 3.196, 9.651], [7.732, 9.458, 16.249], [9.613, 4.594, 10.922], [3.166, 1.264, 7.882], [1.465, 8.93, 7.522], [7.622, 3.041, 10.184], [3.59, 7.751, 11.348], [2.218, 7.992, 5.197], [3.488, 8.657, 15.862], [4.232, 0.642, 11.985], [8.254, 5.712, 6.162], [8.92, 0.406, 10.163], [6.946, 0.243, 7.098], [6.538, 8.426, 16.656], [9.782, 8.771, 22.399], [2.778, 2.273, 20.83], [8.027, 4.677, 22.826], [8.031, 0.863, 21.31], [9.776, 2.276, 20.827], [4.529, 0.863, 21.314], [1.472, 8.567, 16.126], [9.175, 8.974, 18.434], [2.779, 7.521, 20.814], [1.03, 9.915, 22.831], [9.676, 4.609, 13.688], [8.033, 9.92, 22.831], [9.78, 4.994, 21.011], [6.281, 8.772, 22.403], [6.279, 10.248, 21.021], [1.032, 6.109, 21.294], [2.148, 4.393, 14.791], [1.22, 7.994, 18.05], [4.527, 9.919, 22.836], [0.931, 5.9, 19.285], [9.785, 7.522, 20.811], [2.781, 3.527, 22.412], [6.28, 3.53, 22.407], [8.028, 2.234, 22.783], [4.176, 0.213, 17.329], [9.778, 3.528, 22.409], [9.782, 10.248, 21.015], [7.844, 1.035, 19.029], [3.15, 5.223, 13.279], [0.419, 5.334, 15.527], [4.532, 2.232, 22.787], [10.488, 1.526, 17.969], [6.322, 5.597, 18.404], [1.03, 0.862, 21.309], [9.36, 2.491, 14.255], [9.859, 5.568, 17.228], [1.03, 7.473, 22.769], [9.852, 7.182, 18.658], [1.03, 4.671, 22.827], [1.155, 1.438, 16.325], [0.834, 1.431, 14.228], [7.026, 7.026, 17.264], [6.28, 4.995, 21.006], [8.033, 7.479, 22.765], [6.275, 2.274, 20.826], [2.782, 4.992, 21.013], [3.802, 3.944, 16.314], [8.031, 6.112, 21.292], [1.139, 9.31, 14.03], [4.532, 4.676, 22.827], [7.636, 3.767, 18.414], [2.78, 8.77, 22.401], [3.133, 2.019, 16.395], [8.949, 0.181, 17.538], [1.026, 2.228, 22.784], [4.52, 6.164, 19.158], [8.154, 6.112, 19.273], [8.526, 1.44, 15.842], [6.282, 7.524, 20.813], [2.966, 0.504, 12.999], [5.46, 9.207, 17.571], [5.867, 8.003, 15.23], [2.369, 4.456, 17.621], [7.333, 2.789, 14.082], [4.534, 7.478, 22.765], [2.186, 10.358, 17.131], [6.26, 2.229, 18.595], [2.78, 10.246, 21.018], [7.341, 4.814, 12.307], [4.579, 1.028, 19.084], [4.531, 6.11, 21.292], [2.62, 6.315, 18.181], [10.459, 3.26, 15.886], [5.891, 3.62, 12.957], [10.344, 7.309, 15.241], [9.795, 3.744, 18.571], [6.703, 0.86, 14.856], [5.262, 3.886, 17.774], [4.395, 6.154, 16.554], [10.414, 10.065, 16.102], [1.932, 6.549, 16.205], [9.306, 8.972, 14.401], [3.939, 6.842, 13.965]]}, "structure_after_r2SCAN": {"cell_angstrom": [10.5, 10.5, 28.0], "elements": "O O Si O Si O Si O O O O Si O Si O O Si O O O O O O Si O O O O Si O O O Si Si Si O O Si O O Si O Si O O Si Si O O Si O Si Si O Si Si O O O O O O O O O O O Si O O Si Si Hf O O Hf O Hf Hf O O O O O O Hf O Hf O O O O O Hf Hf O Hf Hf O O Hf Hf O O Hf Hf Hf O O Hf O Hf O O O O O O Hf Hf O O O Hf O Hf O O O O O O O O O O O O Hf O O O Hf Hf O Sn O Bi Sn O O O O Bi O", "tags": "11100011000100101010111111001111011110100100110001010000101110011011010122222211221222221121222212211121121121211122221212121121112111112112112111111111111", "positions_angstrom": [[5.325, 1.406, 13.033], [3.048, 5.811, 9.681], [8.842, 5.105, 12.325], [10.055, 2.446, 8.96], [4.059, 4.326, 6.01], [10.076, 6.903, 7.802], [2.336, 6.786, 10.714], [0.266, -0.103, 11.948], [9.13, 8.247, 5.923], [6.52, 6.773, 7.765], [8.006, 0.011, 5.855], [5.062, 8.208, 11.248], [5.602, 4.932, 5.944], [1.937, 6.441, 5.702], [1.264, 7.564, 9.771], [5.473, 0.71, 6.592], [4.358, 7.203, 15.265], [7.048, 4.171, 7.997], [6.376, 7.485, 11.914], [9.766, 10.467, 7.708], [8.485, 0.596, 13.317], [5.43, 8.23, 9.681], [3.818, 0.912, 10.626], [3.808, 1.818, 9.287], [5.382, 2.151, 8.998], [8.906, 6.74, 12.241], [3.003, 5.303, 5.164], [2.064, 6.485, 7.327], [9.165, 0.296, 11.75], [5.533, 1.119, 16.233], [9.495, 2.121, 11.79], [4.315, 3.998, 11.946], [3.913, 1.186, 6.436], [7.916, 7.774, 11.443], [6.368, 3.425, 9.22], [5.054, 9.624, 12.022], [1.737, 5.94, 11.936], [9.46, 9.825, 6.218], [5.288, 4.585, 9.616], [7.665, 1.368, 8.05], [1.809, 9.397, 5.959], [8.003, 7.626, 9.827], [6.841, 5.403, 6.941], [6.835, 9.361, 7.968], [8.46, 9.22, 11.866], [9.243, 3.041, 10.417], [6.793, 7.977, 8.824], [0.389, 10.054, 5.434], [3.007, 0.001, 5.727], [1.28, 0.013, 13.201], [3.948, 2.685, 5.718], [3.74, 4.534, 9.099], [1.074, 7.456, 8.162], [0.328, 6.162, 5.397], [9.141, 1.09, 8.724], [9.542, 6.713, 6.275], [4.615, 3.972, 14.524], [3.537, 4.511, 7.49], [3.014, 3.18, 9.628], [7.507, 9.552, 15.774], [9.574, 4.534, 10.95], [3.166, 1.264, 7.882], [1.465, 8.93, 7.522], [7.598, 3.005, 10.203], [3.533, 7.702, 11.336], [2.218, 7.992, 5.197], [3.454, 8.5, 15.791], [4.242, 0.501, 12.135], [8.254, 5.712, 6.162], [8.833, 0.407, 10.151], [6.946, 0.243, 7.098], [6.52, 8.331, 16.388], [9.235, 8.425, 22.108], [2.231, 1.927, 20.539], [7.48, 4.331, 22.535], [7.484, 0.517, 21.02], [9.23, 1.93, 20.536], [3.982, 0.517, 21.023], [1.378, 8.372, 16.112], [8.684, 8.803, 18.131], [2.232, 7.175, 20.523], [0.483, 9.569, 22.54], [9.626, 4.51, 13.654], [7.486, 9.574, 22.54], [9.234, 4.648, 20.72], [5.734, 8.426, 22.112], [5.732, 9.902, 20.73], [0.485, 5.763, 21.003], [1.997, 4.241, 14.526], [0.762, 7.734, 17.928], [3.98, 9.573, 22.545], [0.277, 5.557, 19.0], [9.238, 7.176, 20.52], [2.234, 3.181, 22.121], [5.733, 3.184, 22.116], [7.481, 1.888, 22.492], [4.017, -0.139, 16.941], [9.232, 3.182, 22.118], [9.235, 9.902, 20.724], [7.413, 0.871, 18.734], [3.084, 5.025, 13.105], [0.44, 5.12, 15.604], [3.984, 1.886, 22.496], [10.307, 1.213, 17.959], [5.838, 5.444, 17.952], [0.483, 0.516, 21.018], [9.398, 2.464, 14.13], [9.432, 5.307, 16.934], [0.483, 7.127, 22.478], [9.2, 6.949, 18.302], [0.484, 4.325, 22.536], [0.924, 1.186, 16.309], [0.647, 1.198, 14.162], [7.146, 6.979, 17.009], [5.733, 4.649, 20.715], [7.486, 7.133, 22.474], [5.728, 1.928, 20.536], [2.235, 4.646, 20.722], [3.426, 3.686, 16.127], [7.484, 5.766, 21.001], [1.14, 9.106, 14.0], [3.985, 4.33, 22.536], [7.086, 3.578, 17.931], [2.233, 8.424, 22.11], [2.876, 1.781, 16.148], [8.728, 0.084, 17.427], [0.479, 1.882, 22.493], [4.032, 5.906, 18.859], [7.669, 5.727, 18.975], [8.507, 1.41, 15.787], [5.735, 7.178, 20.522], [2.832, 0.354, 12.93], [5.48, 9.049, 17.374], [5.796, 7.922, 14.978], [1.809, 4.308, 17.233], [7.302, 2.774, 14.144], [3.987, 7.132, 22.474], [2.014, 10.107, 17.044], [5.802, 2.037, 18.431], [2.233, 9.9, 20.727], [7.276, 4.74, 12.34], [4.233, 0.713, 18.69], [3.984, 5.764, 21.001], [2.066, 6.095, 18.254], [10.435, 3.052, 15.764], [5.854, 3.541, 13.038], [10.332, 7.1, 15.211], [9.218, 3.643, 18.389], [6.844, 0.892, 14.739], [4.685, 3.618, 17.685], [4.66, 5.984, 16.324], [10.235, 9.836, 16.002], [2.013, 6.434, 16.204], [9.377, 8.708, 14.28], [3.798, 6.646, 13.878]]}, "run_times": ["melt and quench of 2 cells with the learned potential PET-MAD, 64 runs (155 atoms): 1,879 to 5,284 s each on 4 vCPUs (AMD EPYC, Intel Xeon).", "r²SCAN relaxation, 128 runs (155 atoms): 81 to 1,087 s each on 16 vCPUs (AMD EPYC, Intel Xeon).", "HSE06 single point, 4 runs (155 atoms): 502 to 830 s each on 16 vCPUs (AMD EPYC, Intel Xeon)."]}